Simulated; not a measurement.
{"formula": "Cs2K2CdAs2", "space_group": "R-3m", "property": "band gap", "method": {"name": "HSE06, without phonons or spin–orbit coupling, but for the values that name the coupling", "program": "dft", "known_error": "In our tests on 150 semiconductors to which it gave 1 to 4 eV, HSE06 missed the measured gap by 0.3 eV on average, and was up to about 1 eV too narrow in ionic ones."}, "notes": ["Coordinates of k are in the reciprocal axes of the conventional cell."], "structure": {"cell": {"a": 5.871, "c": 29.891}, "sites": [["Cs", "6c", 0, 0, 0.2054], ["K", "6c", 0, 0, 0.3847], ["Cd", "3a", 0, 0, 0], ["As", "6c", 0, 0, 0.0827]], "relaxed_in": "r²SCAN+rVV10", "starting_structure": "a calculated one, made by putting other elements into a structure from the Materials Project or the Crystallography Open Database and relaxing it with the learned potential PET-OMat"}, "values": {"band_gap_eV": 1.2, "gap_type": "indirect", "valence_top_at": "zone-boundary point k = (0.5, 0, 0.5)", "conduction_bottom_at": "Γ", "least_direct_gap_eV": 1.4, "least_direct_gap_at": "Γ", "band_gap_with_spin_orbit_eV": 1.2}, "ground_state": {"method": "r²SCAN+rVV10", "program": "dft", "energy_above_hull_meV_per_atom": 9, "band_gap_eV": 0.85, "magnetic_order": "none"}, "notes_on_the_results": {"notes": ["Spin–orbit coupling doesn't change the gap in r²SCAN on this structure, and so is taken not to change HSE06's."]}, "run_times": {"this_property": ["HSE06 single point with band energies (7 atoms, 50 k-points, bands at 2 k-points): 12 s on 16 vCPUs (AMD EPYC).", "r²SCAN single point, 2 runs (7 atoms): 12 s (32 k-points) and 27 s (196 k-points) on 4 vCPUs (Intel Xeon).", "r²SCAN single point with band energies, 2 runs (7 atoms, 108 k-points): 17 s (bands at 8 k-points) and 25 s (bands at 51 k-points) on 4 vCPUs (Intel Xeon).", "r²SCAN+SOC single point with band energies (7 atoms, 50 k-points, with a search for the band edges over many further k-points): 13 s on 16 vCPUs (Intel Xeon).", "Together these used 12 vCPU-minutes.", "Of these, the runs added for a study of the band edges with spin–orbit coupling (methods run: r²SCAN, r²SCAN+SOC) used 8.9 vCPU-minutes.", "A calculation may also rest on runs that weren't added for it."]}}